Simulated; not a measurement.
{"formula": "Hf2Pd2Au", "space_group": "Cmcm", "property": "electric field gradients and quadrupole couplings", "method": {"name": "r²SCAN", "program": "our DFT code", "known_error": "These runs use's own PAW data, which differ from the ground state's."}, "notes": ["The gradients are for atoms at rest. Vzz is the tensor's principal value of largest size. A coupling is the size of eQVzz/h, for the isotope's tabulated quadrupole moment Q (Stone, IAEA, INDC(NDS)-0833, 2021).", "Spin–orbit coupling is left out, which can move the gradients at and beside Hf and Au. In our tests it moved some heavy elements' by next to nothing, and Bi's in Bi₂Se₃ by over half."], "caution": "Some of these results are doubtful; see the notes after them.", "structure": {"cell": {"a": 14.872, "b": 4.927, "c": 4.881}, "sites": [["Hf", "8g", 0.1132, 0.2372, 0.25], ["Pd", "8g", 0.1975, 0.7317, 0.25], ["Au", "4c", 0, 0.71, 0.25]], "relaxed_in": "r²SCAN", "starting_structure": "a calculated one, made by putting other elements into a structure from the Materials Project or the Crystallography Open Database and relaxing it with the learned potential PET-OMat"}, "values": {"sites": {"Hf": {"Vzz_1e21_V_per_m2": 6.33, "asymmetry": 0.94, "isotope": "177Hf", "quadrupole_coupling_size_MHz": 516, "highest_NQR_line_MHz": 100.0}, "Pd": {"Vzz_1e21_V_per_m2": -4.13, "asymmetry": 0.11, "isotope": "105Pd", "quadrupole_coupling_size_MHz": 66.0, "highest_NQR_line_MHz": 19.7}, "Au": {"Vzz_1e21_V_per_m2": -13.1, "asymmetry": 0.07, "Vzz_axis": "along a (towards a neighbouring Pd)", "isotope": "197Au", "quadrupole_coupling_size_MHz": 174, "highest_NQR_line_MHz": 86.9}}}, "ground_state": {"method": "r²SCAN", "program": "our DFT code", "energy_above_hull_meV_per_atom": 33, "magnetic_order": "none"}, "notes_on_the_results": {"notes": ["By Löwdin's projections in our DFT code, Au's d orbitals hold 9.49 electrons, and dxy + dx²−y² − (dxz + dyz)/2 − dz² is −0.01, with z along the axis of Vzz. These counts move charge from anions to cations, so they compare only between sites with like neighbours, and to about 0.03 electron. A positive imbalance makes Vzz more positive, but uneven p orbitals, which aren't counted, often outweigh it.", "The gradient at Pd is what is left of large parts that cancel. In our repeats of gradients over 0.3 × 10²¹ V/m² that passed our other checks, our DFT code's and VASP's sizes differed by over a quarter at 3 of 36 sites of Pd.", "The gradient at Au is less sure than the known error says. Those of linear gold(I) were 11 to 38% too small, and those of square-planar gold(III) up to 1.9 mm/s off, most of all where the measured one is near zero.", "At Hf and Pd, a coarser mesh of k-points may change the gradient by up to a quarter, or by 0.04 × 10²¹ V/m² where it is small.", "Where the asymmetry is near 1, Vzz's sign and axis say little."]}, "run_times": {"this_property": ["Our DFT code, r²SCAN single point with electric field gradients (10 atoms, 2,304 k-points): 1.7 min on 16 vCPUs (Intel Xeon).", "Our DFT code, r²SCAN single point with electric field gradients on a coarser k-mesh as a check (10 atoms, 972 k-points): 2.0 min on 4 vCPUs (Intel Xeon).", "Our DFT code, r²SCAN single point (10 atoms, 480 k-points): 52 s on 4 vCPUs (AMD EPYC).", "Together these used 38 vCPU-minutes."]}}